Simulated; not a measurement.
{"material": "ZnO with Ca on 25% of the cation sites, as a (0001) film at +2% biaxial strain", "series": ["ZnO with 12 X on cation sites, in a cell of 48 formula units, as a film at +2% strain: the element X changes", "ZnO with n Ca on cation sites, in a cell of 48 formula units, as a film at +2% strain: the number n changes", "ZnO with 12 Ca on cation sites, in a cell of 48 formula units, as a film: the strain changes"], "method": "Plane-wave PAW DFT in our DFT code, with static nuclei, in a neutral periodic cell of 48 formula units, Zn36Ca12O48. Structures were searched with the learned potential PET-MAD, which also proposed the steps, and relaxed on r²SCAN+rVV10's forces at the k-point (¼, ¼, ¼). Values in r²SCAN, PBEsol and LDA are each relaxed again in that functional, on its own lattice, and HSE06's are single points on the r²SCAN+rVV10 structures. Energies, gaps and charges are taken on four k-points that include Γ, after a search for lower electronic states, which also tries spin in the main method, and in the others if the gap is narrow. A gap is between the last filled and the first empty level there, a defect's included. The smooth cutoff is centred at 570 eV, or 510 eV in HSE06. The film is a bulk cell with no surfaces, whose plane is held at this strain from the same composition's stress-free wurtzite phase (positive is tensile). Its height is free. The cations are in one fixed quasi-random arrangement. Coordinations are Hoppe's effective ones, with their weighted bond lengths. The dopants' and vacancies' sites aren't searched again in the reversed state, so it can differ in energy. Uniform reversal is a climbing elastic band on which the columns of atoms along c are held in step. The atoms are otherwise free. A barrier is its top over the starting state. That top wasn't tested for a second unstable direction, so a lower way may lie beside it. The polarisation is half the charge that a reversal moves along c, by Berry phases. Those phases, and the images' and the reversed state's energies, are at (¼, ¼, ¼). The steepest slope is the field along c at which the band's own path would run downhill throughout. Nothing is relaxed in a field, so it only estimates the intrinsic coercive field. Real films switch by nuclei and moving walls, at lower fields. The free path holds no atoms, and its barrier depends on the cell's size. It was searched with PET-MAD, on which its way between the saddles rests. The other methods have only the saddle that is highest in the main one.", "known_errors": ["The checks against measurements give mean differences, for r²SCAN+rVV10 unless another method is named. Our marks were set beforehand. A value's is in brackets, and changes between compositions or stresses have to be within 50% of their size, with 80% going the right way.", "The polarisation, against the remanent one of AlScN, AlBN, AlYN, AlGdN, GaScN and ZnMgO films: 7% off on 15 values (mark 10%); the changes are 37% off; 6 of 6 go the right way. This met our marks.", "The steepest slope of a uniform reversal's energy against its polarisation, in stress-free cells, against alloy films' coercive fields: 4.0 times as large on 9 values (mark 50%). This missed our marks. In clamped AlScN it's 6 times. Films switch by nuclei and moving walls.", "That slope's relative changes, against those of coercive fields: the changes are 39% off; 12 of 14 go the right way. This met our marks.", "Barriers have no measured values. Other dopants weren't checked, nor the effects of vacancies.", "VASP's r²SCAN+rVV10 differs by 1% on 6 barriers (of 228 meV per formula unit on average).", "In undoped crystals, on 24 barriers (of 409 meV per formula unit on average), the differences from the RPA are 3% for r²SCAN+rVV10, 4% for r²SCAN, 8% for PBEsol, 4% for LDA and 2% for HSE06.", "The free path is searched twice, the second time harder, and the lower sound one is kept. ", "Our DFT code warns that the Berry phases' mesh is coarse, but 2×2×4 k-points changed 7 polarisations by 0.2% at most.", "Another quasi-random arrangement of the dopants changed 12 uniform barriers by 4% on average, and 19 meV per formula unit at most."], "starting_state": {"r²SCAN+rVV10": {"a_A": 3.438, "c_A": 5.049, "c_over_a": 1.469, "mean_u": 0.4093, "least_and_most_buckling_of_a_column_A": [0.14, 0.56], "volume_per_cation_site_A3": 25.84, "by_element": {"Zn": {"coordination": 4.0, "bond_A": 1.99, "bader_charge_e": 1.27}, "Ca": {"coordination": 4.3, "bond_A": 2.245, "bader_charge_e": 1.54}, "O": {"coordination": 3.7, "bond_A": 2.026, "bader_charge_e": -1.34}}, "mean_stress_in_the_plane_GPa": 2.8}, "gap_eV": {"r²SCAN+rVV10": 1.86, "HSE06": 3.1}}, "uniform_reversal": {"by the layered hexagonal structure": {"motion": "Each buckled layer flattens, and buckles the other way.", "barrier_meV_per_formula_unit": {"r²SCAN+rVV10": 90.6, "r²SCAN": 98.2, "PBEsol": 99.4, "LDA": 100.9, "HSE06": 121.0}, "polarisation_uC_per_cm2": {"r²SCAN+rVV10": 59.0, "r²SCAN": 59.8, "PBEsol": 61.5, "LDA": 62.0}, "steepest_slope_as_a_field_there_and_back_MV_per_cm": {"r²SCAN+rVV10": [13.8, 13.3], "r²SCAN": [14.5, 13.9], "PBEsol": [14.4, 13.9], "LDA": [15.1, 14.6]}, "reversed_state's_energy_meV_per_formula_unit": {"r²SCAN+rVV10": 3.3, "r²SCAN": 3.6, "PBEsol": 3.9, "LDA": 3.9}, "r²SCAN+rVV10": {"anions'_mean_travel_against_the_cations_A": 0.908, "effective_charge_of_an_anion_over_that_travel_e": -2.1, "images": {"charge_switched_uC_per_cm2": [0.0, 4.1, 10.1, 19.1, 31.0, 44.7, 59.1, 72.1, 85.0, 96.9, 106.6, 113.3, 118.0], "energy_meV_per_formula_unit": [0.0, 3.8, 15.6, 35.2, 60.2, 82.1, 90.7, 83.5, 64.2, 40.1, 19.8, 7.2, 3.3], "largest_force_left_eV_per_A": 0.03}}, "top": {"r²SCAN+rVV10": {"a_A": 3.438, "c_A": 4.716, "c_over_a": 1.372, "mean_u": 0.4994, "least_and_most_buckling_of_a_column_A": [-0.01, 0.03], "volume_per_cation_site_A3": 24.13, "by_element": {"Zn": {"coordination": 3.6, "bond_A": 1.961, "bader_charge_e": 1.28}, "Ca": {"coordination": 4.7, "bond_A": 2.214, "bader_charge_e": 1.51}, "O": {"coordination": 3.6, "bond_A": 2.007, "bader_charge_e": -1.34}}, "mean_stress_in_the_plane_GPa": -7.2}, "gap_eV": {"r²SCAN+rVV10": 2.12, "HSE06": 3.37}}}}, "lowest_free_path_found": {"search": "PET-MAD relaxed 10 paths, towards 1 reversed state. The one that was kept, by its r²SCAN+rVV10 top, began as the route by the layered hexagonal structure, taken by single columns. It has 15 high summits in PET-MAD, of which r²SCAN+rVV10 refined 1.", "barrier_meV_per_formula_unit": {"r²SCAN+rVV10": 34.6, "r²SCAN": 33.2, "PBEsol": 32.9, "LDA": 36.0, "HSE06": 34.8}, "r²SCAN+rVV10": {"barrier_eV_per_cell": 1.66, "barrier_over_the_lowest_uniform_one": 0.38, "columns_at_the_top": {"under a fifth of the way": 15, "on their way": 2, "over four fifths of the way": 7}}, "top": {"r²SCAN+rVV10": {"a_A": 3.438, "c_A": 5.04, "c_over_a": 1.466, "mean_u": 0.4649, "least_and_most_buckling_of_a_column_A": [-0.54, 0.54], "volume_per_cation_site_A3": 25.79, "by_element": {"Zn": {"coordination": 3.9, "bond_A": 1.982, "bader_charge_e": 1.27}, "Ca": {"coordination": 4.4, "bond_A": 2.244, "bader_charge_e": 1.54}, "O": {"coordination": 3.7, "bond_A": 2.018, "bader_charge_e": -1.34}}, "mean_stress_in_the_plane_GPa": 1.1}, "gap_eV": {"r²SCAN+rVV10": 1.91, "HSE06": 3.17}}}, "changes": {"from": "ZnO with Ca on 25% of the cation sites, as a (0001) film at 0% biaxial strain", "the barrier to uniform reversal by the layered hexagonal structure, in meV per formula unit": {"r²SCAN+rVV10": -64.1, "r²SCAN": -65.8, "PBEsol": -66.3, "LDA": -70.0, "HSE06": -78.6, "methods_agree_on_the_sign": "yes"}, "the barrier on the lowest free path found, in meV per formula unit": {"r²SCAN+rVV10": -11.6, "r²SCAN": -8.4, "PBEsol": -7.4, "LDA": -10.4, "HSE06": -3.2, "methods_agree_on_the_sign": "yes"}, "the polarisation that reverses by the layered hexagonal structure, in μC/cm²": {"r²SCAN+rVV10": -10.9, "r²SCAN": -10.5, "PBEsol": -10.7, "LDA": -11.4, "methods_agree_on_the_sign": "yes"}}, "r²SCAN+rVV10_structure_at_the_top_by_the_layered_hexagonal_structure": {"cell_A": [[10.314, 0.0, 0.0], [0.0, 11.909, 0.0], [0.0, 0.0, 9.432]], "fractional_positions": {"Zn": "0.9962 0.0116 0.9782; 0.1537 0.2557 0.9770; 0.9990 0.1656 0.2327; 0.1666 0.4108 0.2257; 0.9962 0.0025 0.4768; 0.1533 0.2497 0.4770; 0.9875 0.1685 0.7228; 0.1569 0.4170 0.7245; 0.0025 0.4960 0.9708; 0.9964 0.6700 0.2337; 0.1615 0.9248 0.2261; 0.9975 0.5031 0.4817; 0.1534 0.7541 0.4775; 0.9864 0.6654 0.7212; 0.1572 0.9215 0.7288; 0.3281 0.1752 0.2292; 0.5075 0.4081 0.2333; 0.5083 0.2457 0.4804; 0.3335 0.4933 0.9749; 0.4970 0.7384 0.9746; 0.5028 0.9206 0.2316; 0.5006 0.7491 0.4789; 0.5079 0.9117 0.7235; 0.8357 0.2520 0.9778; 0.6688 0.1580 0.2326; 0.6737 0.9972 0.4797; 0.8296 0.2473 0.4778; 0.6748 0.1593 0.7276; 0.8434 0.4142 0.7249; 0.6795 0.5057 0.9777; 0.8290 0.7485 0.9731; 0.8428 0.9199 0.2364; 0.6799 0.5014 0.4761; 0.8323 0.7527 0.4801; 0.6742 0.6720 0.7238; 0.8419 0.9173 0.7183", "Ca": "0.1422 0.7530 0.9772; 0.3365 0.0019 0.9814; 0.5080 0.2577 0.9851; 0.3349 0.9998 0.4764; 0.3218 0.1732 0.7271; 0.5204 0.4210 0.7251; 0.3215 0.6614 0.2265; 0.3318 0.4868 0.4745; 0.3240 0.6708 0.7252; 0.6805 0.9875 0.9770; 0.8474 0.4122 0.2284; 0.6668 0.6721 0.2282", "O": "0.9999 0.0056 0.2314; 0.1602 0.2477 0.2271; 0.9951 0.1645 0.4786; 0.1445 0.4085 0.4697; 0.9977 0.0076 0.7235; 0.1381 0.2593 0.7278; 0.9951 0.1718 0.9775; 0.1662 0.4189 0.9809; 0.0239 0.5135 0.2258; 0.1486 0.7640 0.2250; 0.9951 0.6647 0.4828; 0.1504 0.9140 0.4748; 0.0003 0.5034 0.7260; 0.1397 0.7603 0.7287; 0.9713 0.6509 0.9724; 0.1521 0.9312 0.9789; 0.3350 0.0062 0.2286; 0.5025 0.2419 0.2319; 0.3298 0.1881 0.4778; 0.5259 0.4086 0.4811; 0.3336 0.9852 0.7237; 0.5163 0.2392 0.7324; 0.3176 0.1834 0.9766; 0.5083 0.4389 0.9725; 0.3387 0.4752 0.2288; 0.4894 0.7642 0.2372; 0.3243 0.6764 0.4778; 0.5180 0.9109 0.4839; 0.3220 0.4865 0.7208; 0.5136 0.7494 0.7159; 0.3334 0.6585 0.9761; 0.5027 0.8954 0.9703; 0.6709 0.9937 0.2287; 0.8320 0.2326 0.2404; 0.6673 0.1599 0.4751; 0.8382 0.4141 0.4767; 0.6739 0.9964 0.7279; 0.8278 0.2528 0.7151; 0.6853 0.1664 0.9839; 0.8381 0.4133 0.9765; 0.6611 0.4913 0.2223; 0.8471 0.7610 0.2407; 0.6676 0.6639 0.4746; 0.8360 0.9175 0.4800; 0.6992 0.5143 0.7311; 0.8322 0.7566 0.7127; 0.6669 0.6693 0.9778; 0.8617 0.9027 0.9746"}}, "run_times": ["one route's r²SCAN+rVV10 relaxations and elastic bands in our DFT code, with starts and steps from PET-MAD (96 atoms): 586 s on 8 vCPUs (AMD EPYC 9755).", "a search for paths with PET-MAD, and its r²SCAN+rVV10 saddles in our DFT code, 2 runs (96 atoms): 2,287 to 5,390 s each on 16 vCPUs (AMD EPYC 9755).", "r²SCAN+rVV10 single points in our DFT code, with a search for lower electronic states and Bader charges (96 atoms): 555 s on 8 vCPUs (AMD EPYC 9755).", "the phases, bands and saddle relaxed again in r²SCAN, in our DFT code, with steps from PET-MAD (96 atoms): 629 s on 8 vCPUs (AMD EPYC 9755).", "r²SCAN single points in our DFT code, with a search for lower electronic states (96 atoms): 109 s on 8 vCPUs (AMD EPYC 9755).", "the phases, bands and saddle relaxed again in PBEsol, in our DFT code, with steps from PET-MAD (96 atoms): 580 s on 8 vCPUs (AMD EPYC 9755).", "PBEsol single points in our DFT code, with a search for lower electronic states (96 atoms): 80 s on 8 vCPUs (AMD EPYC 9755).", "the phases, bands and saddle relaxed again in LDA, in our DFT code, with steps from PET-MAD (96 atoms): 552 s on 8 vCPUs (AMD EPYC 9755).", "LDA single points in our DFT code, with a search for lower electronic states (96 atoms): 87 s on 8 vCPUs (AMD EPYC 9755).", "HSE06 single points in our DFT code, with a search for lower electronic states (96 atoms): 30 s on one H100.", "r²SCAN+rVV10 single points in our DFT code, with a search for lower electronic states and Berry phases (96 atoms): 204 s on 8 vCPUs (AMD EPYC 9755).", "r²SCAN single points in our DFT code, with a search for lower electronic states and Berry phases (96 atoms): 237 s on 8 vCPUs (AMD EPYC 9755).", "PBEsol single points in our DFT code, with a search for lower electronic states and Berry phases (96 atoms): 218 s on 8 vCPUs (AMD EPYC 9755).", "LDA single points in our DFT code, with a search for lower electronic states and Berry phases (96 atoms): 177 s on 8 vCPUs (AMD EPYC 9755)."]}